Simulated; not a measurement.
{"material": "amorphous Ta₀.₇Zr₀.₃O₂.₃₅ on GaN", "family": "amorphous insulators on GaN and silicon carbide", "design": {"channel": "GaN", "host": "Ta", "guest": "Zr", "share": 0.3, "nitrogen": 0}, "what": "one periodic stack of amorphous Ta₀.₇Zr₀.₃O₂.₃₅ and GaN(0001), with two interfaces", "formula": "Ga120Ta22Zr9H18N120O82", "method": "Quenched from the melt with the learned potential PET-MAD, and partly relaxed in r²SCAN with the channel's inner planes held. The barriers use this stack's line-up, HSE06 edges for the channel, and dielectric-dependent PBE0 edges for the vibrating glass. The channel is two mirrored halves, whose backs are capped with hydrogen and face each other across a gap.", "check_against_measurements": {"summary": "Barriers for holes were compared with 18 photoemission values from three groups, mostly of simple oxides on GaN. A change of insulator within one group's values was 0.63 eV off, against 1.03 eV for predicting no change, but among the metal oxides alone it was hardly better than predicting no change. Barriers for electrons failed the same check (1.6 eV off, no better than no change), and oxynitrides, the interface's own dipole and the other properties are unchecked.", "properties": {"barrier for holes": {"bar": "missed, with an error in a change of 0.63 eV, where 0.5 was allowed and predicting no change gives 1.03", "least_change_taken_as_resolved": "0.65 eV"}}, "failed": {"barrier for electrons": "an error in a change of 1.63 eV, against a bar of 0.50 and 1.60 for predicting no change"}}, "known_limit": "Against 12 measured cases on GaN and SiC, ten of this method's conduction edges were within about 0.8 eV, as often high as low. MgO's was about 3 eV too low, and that of an oxide of Al and Ti 1.5 eV too high. So a change in the barrier for electrons between insulators was no better than predicting none.", "caveats": ["By our own rule, a cell is partly crystallised if its cations' strongest Bragg peak is over half a perfect crystal's. Glassy ones have 0.15 to 0.4 of it, and some lie between.", "The hybrid's gaps of these glasses can miss those of real films by about 2 eV either way. Silica's is 9.9 eV against a measured 8.9 (Afanas'ev and Stesmans, 2000), and MgO's barriers on GaN are 2.3 eV for holes and 0.1 for electrons, against a measured 1.2 and 2.8 (Supardan and colleagues, 2019)."], "against_photoemission": "This very pair wasn't compared. In the check's Ta₂O₅ on GaN, the insulator's conduction edge over the channel's valence edge is 0.78 eV above one group's measured value, and the barrier for holes is 0.44 eV above one group's measured value. This design may miss by another amount.", "quench_ps": 13.8, "partly_crystallised": false, "strongest_bragg_peak_of_the_cations": 0.236, "barriers_ev": {"electrons": 1.446, "holes": 0.94}, "r2scan_gap_at_one_k_point_ev": 2.356, "largest_force_left_ev_angstrom": 0.119, "structure_from_learned_potential": {"lattice_angstrom": [[9.567, 5.524, 0.0], [-9.567, 5.524, 0.0], [0.0, 0.0, 46.379]], "sites_fractional": [["Ga", 0.0045, 0.5067, 0.6022], ["Ga", 0.1738, 0.8382, 0.606], ["Ga", 0.0009, 0.0021, 0.6057], ["Ga", 0.1717, 0.3406, 0.6054], ["Ga", 0.341, 0.6765, 0.6032], ["Ga", 0.3327, 0.1667, 0.6056], ["Ga", 0.5013, 0.5029, 0.6025], ["Ga", 0.6693, 0.8364, 0.6045], ["Ga", 0.5023, 0.0043, 0.6057], ["Ga", 0.6693, 0.3385, 0.6051], ["Ga", 0.8359, 0.6718, 0.6053], ["Ga", 0.8369, 0.1697, 0.6042], ["N", 0.1715, 0.6726, 0.5903], ["N", 0.3359, 0.0034, 0.5908], ["N", 0.1673, 0.1707, 0.5923], ["N", 0.3363, 0.5055, 0.5907], ["N", 0.5067, 0.8426, 0.5902], ["N", 0.5004, 0.3331, 0.5915], ["N", 0.6698, 0.6695, 0.5904], ["N", 0.8364, 0.003, 0.5912], ["N", 0.6693, 0.172, 0.5918], ["N", 0.8346, 0.5045, 0.5909], ["N", 0.0043, 0.8362, 0.5924], ["N", 0.005, 0.3379, 0.5909], ["Ga", 0.1677, 0.6682, 0.5486], ["Ga", 0.3337, 0.0001, 0.5492], ["Ga", 0.1668, 0.1671, 0.5496], ["Ga", 0.3332, 0.5005, 0.5487], ["Ga", 0.5012, 0.8352, 0.5487], ["Ga", 0.4999, 0.3324, 0.5491], ["Ga", 0.6675, 0.6674, 0.5487], ["Ga", 0.8338, 0.0002, 0.5491], ["Ga", 0.6665, 0.167, 0.5494], ["Ga", 0.8329, 0.5006, 0.5488], ["Ga", 0.001, 0.8336, 0.5496], ["Ga", 0.0009, 0.3336, 0.5488], ["N", 0.0, 0.5, 0.5352], ["N", 0.1667, 0.8333, 0.5352], ["N", 0.0, 0.0, 0.5352], ["N", 0.1667, 0.3333, 0.5352], ["N", 0.3333, 0.6667, 0.5352], ["N", 0.3333, 0.1667, 0.5352], ["N", 0.5, 0.5, 0.5352], ["N", 0.6667, 0.8333, 0.5352], ["N", 0.5, 0.0, 0.5352], ["N", 0.6667, 0.3333, 0.5352], ["N", 0.8333, 0.6667, 0.5352], ["N", 0.8333, 0.1667, 0.5352], ["Ga", 0.0, 0.5, 0.493], ["Ga", 0.1667, 0.8333, 0.493], ["Ga", 0.0, 0.0, 0.493], ["Ga", 0.1667, 0.3333, 0.493], ["Ga", 0.3333, 0.6667, 0.493], ["Ga", 0.3333, 0.1667, 0.493], ["Ga", 0.5, 0.5, 0.493], ["Ga", 0.6667, 0.8333, 0.493], ["Ga", 0.5, 0.0, 0.493], ["Ga", 0.6667, 0.3333, 0.493], ["Ga", 0.8333, 0.6667, 0.493], ["Ga", 0.8333, 0.1667, 0.493], ["N", 0.1667, 0.6667, 0.4792], ["N", 0.3333, 1.0, 0.4792], ["N", 0.1667, 0.1667, 0.4792], ["N", 0.3333, 0.5, 0.4792], ["N", 0.5, 0.8333, 0.4792], ["N", 0.5, 0.3333, 0.4792], ["N", 0.6667, 0.6667, 0.4792], ["N", 0.8333, 1.0, 0.4792], ["N", 0.6667, 0.1667, 0.4792], ["N", 0.8333, 0.5, 0.4792], ["N", 0.0, 0.8333, 0.4792], ["N", 1.0, 0.3333, 0.4792], ["Ga", 0.1667, 0.6667, 0.437], ["Ga", 0.3333, 1.0, 0.437], ["Ga", 0.1667, 0.1667, 0.437], ["Ga", 0.3333, 0.5, 0.437], ["Ga", 0.5, 0.8333, 0.437], ["Ga", 0.5, 0.3333, 0.437], ["Ga", 0.6667, 0.6667, 0.437], ["Ga", 0.8333, 1.0, 0.437], ["Ga", 0.6667, 0.1667, 0.437], ["Ga", 0.8333, 0.5, 0.437], ["Ga", 0.0, 0.8333, 0.437], ["Ga", 1.0, 0.3333, 0.437], ["N", 0.0, 0.5, 0.4232], ["N", 0.1667, 0.8333, 0.4232], ["N", 0.0, 0.0, 0.4232], ["N", 0.1667, 0.3333, 0.4232], ["N", 0.3333, 0.6667, 0.4232], ["N", 0.3333, 0.1667, 0.4232], ["N", 0.5, 0.5, 0.4232], ["N", 0.6667, 0.8333, 0.4232], ["N", 0.5, 0.0, 0.4232], ["N", 0.6667, 0.3333, 0.4232], ["N", 0.8333, 0.6667, 0.4232], ["N", 0.8333, 0.1667, 0.4232], ["Ga", 0.0, 0.5, 0.381], ["Ga", 0.1667, 0.8333, 0.381], ["Ga", 0.0, 0.0, 0.381], ["Ga", 0.1667, 0.3333, 0.381], ["Ga", 0.3333, 0.6667, 0.381], ["Ga", 0.3333, 0.1667, 0.381], ["Ga", 0.5, 0.5, 0.381], ["Ga", 0.6667, 0.8333, 0.381], ["Ga", 0.5, 0.0, 0.381], ["Ga", 0.6667, 0.3333, 0.381], ["Ga", 0.8333, 0.6667, 0.381], ["Ga", 0.8333, 0.1667, 0.381], ["N", 0.1667, 0.6667, 0.3672], ["N", 0.3333, 1.0, 0.3672], ["N", 0.1667, 0.1667, 0.3672], ["N", 0.3333, 0.5, 0.3672], ["N", 0.5, 0.8333, 0.3672], ["N", 0.5, 0.3333, 0.3672], ["N", 0.6667, 0.6667, 0.3672], ["N", 0.8333, 1.0, 0.3672], ["N", 0.6667, 0.1667, 0.3672], ["N", 0.8333, 0.5, 0.3672], ["N", 0.0, 0.8333, 0.3672], ["N", 1.0, 0.3333, 0.3672], ["H", 0.3333, 1.0, 0.3452], ["H", 0.1667, 0.1667, 0.3452], ["H", 0.3333, 0.5, 0.3452], ["H", 0.5, 0.8333, 0.3452], ["H", 0.6667, 0.6667, 0.3452], ["H", 0.6667, 0.1667, 0.3452], ["H", 0.8333, 0.5, 0.3452], ["H", 0.0, 0.8333, 0.3452], ["H", 1.0, 0.3333, 0.3452], ["Ga", 0.9955, 0.5, 0.0013], ["Ga", 0.1631, 0.8343, 0.0006], ["Ga", 0.9944, 0.995, 0.9987], ["Ga", 0.1599, 0.3376, 0.9984], ["Ga", 0.3264, 0.6616, 0.0013], ["Ga", 0.3273, 0.1678, 0.9992], ["Ga", 0.4934, 0.4963, 0.9986], ["Ga", 0.6583, 0.8259, 0.9987], ["Ga", 0.4956, 0.9984, 0.0008], ["Ga", 0.6636, 0.3343, 0.0013], ["Ga", 0.828, 0.6648, 0.0019], ["Ga", 0.8272, 0.1632, 0.0006], ["N", 0.1626, 0.6675, 0.014], ["N", 0.3311, 0.0025, 0.0136], ["N", 0.1587, 0.1671, 0.0124], ["N", 0.3284, 0.4977, 0.0143], ["N", 0.4957, 0.8302, 0.0136], ["N", 0.4948, 0.3308, 0.0135], ["N", 0.6578, 0.6627, 0.0139], ["N", 0.8261, 0.9941, 0.0124], ["N", 0.6609, 0.164, 0.0142], ["N", 0.8307, 0.5008, 0.0151], ["N", 0.9965, 0.8321, 0.0146], ["N", 0.9934, 0.331, 0.0143], ["Ga", 0.1662, 0.667, 0.0561], ["Ga", 0.3334, 0.001, 0.0558], ["Ga", 0.1655, 0.167, 0.055], ["Ga", 0.3329, 0.4992, 0.0559], ["Ga", 0.5, 0.8328, 0.0558], ["Ga", 0.4991, 0.3331, 0.0556], ["Ga", 0.6648, 0.666, 0.0558], ["Ga", 0.8326, 0.9988, 0.0553], ["Ga", 0.6661, 0.1664, 0.0561], ["Ga", 0.8334, 0.5003, 0.0566], ["Ga", 0.9999, 0.8336, 0.0562], ["Ga", 0.9999, 0.333, 0.056], ["N", 0.0, 0.5, 0.0698], ["N", 0.1667, 0.8333, 0.0698], ["N", 0.0, 0.0, 0.0698], ["N", 0.1667, 0.3333, 0.0698], ["N", 0.3333, 0.6667, 0.0698], ["N", 0.3333, 0.1667, 0.0698], ["N", 0.5, 0.5, 0.0698], ["N", 0.6667, 0.8333, 0.0698], ["N", 0.5, 0.0, 0.0698], ["N", 0.6667, 0.3333, 0.0698], ["N", 0.8333, 0.6667, 0.0698], ["N", 0.8333, 0.1667, 0.0698], ["Ga", 0.0, 0.5, 0.112], ["Ga", 0.1667, 0.8333, 0.112], ["Ga", 0.0, 0.0, 0.112], ["Ga", 0.1667, 0.3333, 0.112], ["Ga", 0.3333, 0.6667, 0.112], ["Ga", 0.3333, 0.1667, 0.112], ["Ga", 0.5, 0.5, 0.112], ["Ga", 0.6667, 0.8333, 0.112], ["Ga", 0.5, 0.0, 0.112], ["Ga", 0.6667, 0.3333, 0.112], ["Ga", 0.8333, 0.6667, 0.112], ["Ga", 0.8333, 0.1667, 0.112], ["N", 0.1667, 0.6667, 0.1258], ["N", 0.3333, 1.0, 0.1258], ["N", 0.1667, 0.1667, 0.1258], ["N", 0.3333, 0.5, 0.1258], ["N", 0.5, 0.8333, 0.1258], ["N", 0.5, 0.3333, 0.1258], ["N", 0.6667, 0.6667, 0.1258], ["N", 0.8333, 1.0, 0.1258], ["N", 0.6667, 0.1667, 0.1258], ["N", 0.8333, 0.5, 0.1258], ["N", 0.0, 0.8333, 0.1258], ["N", 1.0, 0.3333, 0.1258], ["Ga", 0.1667, 0.6667, 0.168], ["Ga", 0.3333, 1.0, 0.168], ["Ga", 0.1667, 0.1667, 0.168], ["Ga", 0.3333, 0.5, 0.168], ["Ga", 0.5, 0.8333, 0.168], ["Ga", 0.5, 0.3333, 0.168], ["Ga", 0.6667, 0.6667, 0.168], ["Ga", 0.8333, 1.0, 0.168], ["Ga", 0.6667, 0.1667, 0.168], ["Ga", 0.8333, 0.5, 0.168], ["Ga", 0.0, 0.8333, 0.168], ["Ga", 1.0, 0.3333, 0.168], ["N", 0.0, 0.5, 0.1818], ["N", 0.1667, 0.8333, 0.1818], ["N", 0.0, 0.0, 0.1818], ["N", 0.1667, 0.3333, 0.1818], ["N", 0.3333, 0.6667, 0.1818], ["N", 0.3333, 0.1667, 0.1818], ["N", 0.5, 0.5, 0.1818], ["N", 0.6667, 0.8333, 0.1818], ["N", 0.5, 0.0, 0.1818], ["N", 0.6667, 0.3333, 0.1818], ["N", 0.8333, 0.6667, 0.1818], ["N", 0.8333, 0.1667, 0.1818], ["Ga", 0.0, 0.5, 0.224], ["Ga", 0.1667, 0.8333, 0.224], ["Ga", 0.0, 0.0, 0.224], ["Ga", 0.1667, 0.3333, 0.224], ["Ga", 0.3333, 0.6667, 0.224], ["Ga", 0.3333, 0.1667, 0.224], ["Ga", 0.5, 0.5, 0.224], ["Ga", 0.6667, 0.8333, 0.224], ["Ga", 0.5, 0.0, 0.224], ["Ga", 0.6667, 0.3333, 0.224], ["Ga", 0.8333, 0.6667, 0.224], ["Ga", 0.8333, 0.1667, 0.224], ["N", 0.1667, 0.6667, 0.2378], ["N", 0.3333, 1.0, 0.2378], ["N", 0.1667, 0.1667, 0.2378], ["N", 0.3333, 0.5, 0.2378], ["N", 0.5, 0.8333, 0.2378], ["N", 0.5, 0.3333, 0.2378], ["N", 0.6667, 0.6667, 0.2378], ["N", 0.8333, 1.0, 0.2378], ["N", 0.6667, 0.1667, 0.2378], ["N", 0.8333, 0.5, 0.2378], ["N", 0.0, 0.8333, 0.2378], ["N", 1.0, 0.3333, 0.2378], ["H", 0.3333, 1.0, 0.2598], ["H", 0.1667, 0.1667, 0.2598], ["H", 0.3333, 0.5, 0.2598], ["H", 0.5, 0.8333, 0.2598], ["H", 0.6667, 0.6667, 0.2598], ["H", 0.6667, 0.1667, 0.2598], ["H", 0.8333, 0.5, 0.2598], ["H", 0.0, 0.8333, 0.2598], ["H", 1.0, 0.3333, 0.2598], ["O", 0.7831, 0.6849, 0.9042], ["Ta", 0.9683, 0.1919, 0.7887], ["Ta", 0.5765, 0.7284, 0.793], ["O", 0.0091, 0.8718, 0.9137], ["O", 0.2993, 0.7371, 0.8473], ["O", 0.6937, 0.3765, 0.6467], ["Ta", 0.967, 0.0784, 0.8935], ["O", 0.0541, 0.4694, 0.8578], ["O", 0.8465, 0.1921, 0.6433], ["O", 0.7279, 0.2709, 0.9074], ["O", 0.4699, 0.161, 0.6963], ["O", 0.0777, 0.1844, 0.6932], ["O", 0.2857, 0.7262, 0.9134], ["Ta", 0.3608, 0.0294, 0.6692], ["O", 0.1088, 0.3139, 0.8135], ["O", 0.8287, 0.5078, 0.8042], ["O", 0.1988, 0.3658, 0.6454], ["O", 0.7696, 0.7963, 0.7727], ["Ta", 0.333, 0.8607, 0.88], ["O", 0.6328, 0.6208, 0.8157], ["O", 0.2627, 0.138, 0.8424], ["Zr", 0.8563, 0.3398, 0.6656], ["O", 0.1644, 0.864, 0.8066], ["Ta", 0.1827, 0.9976, 0.9354], ["O", 0.4629, 0.4677, 0.9603], ["O", 0.3523, 0.7003, 0.6424], ["O", 0.9431, 0.1075, 0.7504], ["O", 0.1765, 0.8683, 0.9615], ["O", 0.0161, 0.6404, 0.751], ["Zr", 0.0869, 0.9576, 0.83], ["O", 0.584, 0.6153, 0.6925], ["O", 0.3846, 0.6524, 0.802], ["Ta", 0.1528, 0.5363, 0.9304], ["O", 0.4793, 0.0012, 0.8583], ["O", 0.3359, 0.441, 0.8496], ["O", 0.3176, 0.665, 0.961], ["O", 0.6558, 0.448, 0.7035], ["O", 0.7486, 0.2586, 0.7005], ["O", 0.7923, 0.1226, 0.8024], ["Ta", 0.9591, 0.7053, 0.8859], ["O", 0.9833, 0.9822, 0.6454], ["O", 0.0453, 0.6797, 0.6953], ["Ta", 0.9261, 0.9321, 0.7548], ["O", 0.04, 0.415, 0.6889], ["O", 0.3002, 0.589, 0.6897], ["O", 0.5028, 0.33, 0.7462], ["O", 0.5743, 0.3923, 0.8439], ["O", 0.2687, 0.4846, 0.9115], ["O", 0.5153, 0.5897, 0.7571], ["Ta", 0.8226, 0.8069, 0.9358], ["O", 0.1156, 0.5822, 0.8004], ["Zr", 0.2054, 0.5077, 0.8328], ["Zr", 0.1484, 0.8117, 0.7263], ["Zr", 0.5095, 0.7347, 0.6719], ["O", 0.6523, 0.8167, 0.6432], ["O", 0.5576, 0.0891, 0.7434], ["O", 0.3006, 0.987, 0.9082], ["O", 0.4729, 0.9919, 0.8013], ["O", 0.4058, 0.3218, 0.8974], ["O", 0.4912, 0.9687, 0.9608], ["O", 0.0275, 0.624, 0.9098], ["O", 0.7694, 0.378, 0.7539], ["O", 0.3284, 0.3861, 0.7115], ["Ta", 0.6599, 0.5221, 0.6644], ["O", 0.516, 0.8972, 0.903], ["O", 0.1406, 0.8328, 0.868], ["O", 0.8883, 0.8941, 0.7123], ["Zr", 0.1691, 0.6612, 0.6679], ["Ta", 0.0214, 0.0026, 0.6841], ["O", 0.0077, 0.5226, 0.6421], ["Ta", 0.1908, 0.3857, 0.6845], ["Ta", 0.6143, 0.0413, 0.8272], ["O", 0.8976, 0.7425, 0.8427], ["O", 0.1663, 0.3761, 0.9594], ["Ta", 0.4822, 0.9033, 0.7345], ["O", 0.2961, 0.1656, 0.9589], ["O", 0.9834, 0.9861, 0.8629], ["Ta", 0.4761, 0.8239, 0.9393], ["O", 0.8292, 0.5178, 0.8677], ["O", 0.8101, 0.9568, 0.9144], ["O", 0.5717, 0.8768, 0.7028], ["O", 0.6349, 0.805, 0.9558], ["O", 0.6274, 0.8736, 0.8223], ["O", 0.3175, 0.1392, 0.6449], ["O", 0.813, 0.6624, 0.6461], ["Zr", 0.8601, 0.3374, 0.8726], ["O", 0.9142, 0.1857, 0.8735], ["O", 0.2999, 0.8084, 0.7544], ["Zr", 0.2887, 0.7921, 0.8007], ["Ta", 0.9462, 0.4924, 0.7748], ["O", 0.7187, 0.2273, 0.8423], ["Ta", 0.7502, 0.5595, 0.8328], ["Zr", 0.3132, 0.3521, 0.9341], ["O", 0.6979, 0.3518, 0.9628], ["Ta", 0.5065, 0.4801, 0.7271], ["O", 0.1694, 0.9747, 0.6929], ["O", 0.8165, 0.1704, 0.9608], ["O", 0.3282, 0.8656, 0.6998], ["O", 0.9897, 0.351, 0.7672], ["O", 0.8074, 0.6792, 0.9634], ["O", 0.4935, 0.0214, 0.6453], ["Ta", 0.392, 0.315, 0.8581], ["O", 0.1369, 0.152, 0.9155], ["O", 0.9832, 0.9618, 0.9593], ["O", 0.0882, 0.9228, 0.7505], ["O", 0.5635, 0.8518, 0.7627], ["Ta", 0.8242, 0.3213, 0.9419], ["O", 0.9897, 0.378, 0.9147], ["O", 0.0058, 0.0269, 0.7965], ["Ta", 0.6279, 0.2723, 0.7271], ["O", 0.2018, 0.839, 0.6458], ["O", 0.9964, 0.4921, 0.9613], ["O", 0.5072, 0.4907, 0.6426]]}, "structure_after_r2scan": {"lattice_angstrom": [[9.567, 5.524, 0.0], [-9.567, 5.524, 0.0], [0.0, 0.0, 46.379]], "sites_fractional": [["Ga", 0.0051, 0.5052, 0.6024], ["Ga", 0.1744, 0.8362, 0.6063], ["Ga", 0.001, 0.0001, 0.6059], ["Ga", 0.1725, 0.3391, 0.6056], ["Ga", 0.3415, 0.6747, 0.6033], ["Ga", 0.333, 0.1647, 0.6059], ["Ga", 0.5026, 0.5012, 0.6028], ["Ga", 0.6696, 0.835, 0.6045], ["Ga", 0.5027, 0.0027, 0.6057], ["Ga", 0.67, 0.337, 0.6052], ["Ga", 0.8365, 0.6702, 0.6054], ["Ga", 0.8377, 0.1683, 0.6042], ["N", 0.1722, 0.6711, 0.5903], ["N", 0.3362, 0.0018, 0.5909], ["N", 0.1678, 0.1691, 0.5925], ["N", 0.3376, 0.504, 0.5908], ["N", 0.507, 0.8411, 0.5903], ["N", 0.5009, 0.3313, 0.5916], ["N", 0.6707, 0.6682, 0.5905], ["N", 0.8371, 0.0016, 0.5912], ["N", 0.67, 0.1708, 0.5918], ["N", 0.8352, 0.5033, 0.5909], ["N", 0.0051, 0.8347, 0.5925], ["N", 0.006, 0.3368, 0.5909], ["Ga", 0.1677, 0.6681, 0.5487], ["Ga", 0.3337, 0.9999, 0.5493], ["Ga", 0.1668, 0.1669, 0.5498], ["Ga", 0.3334, 0.5004, 0.5488], ["Ga", 0.5012, 0.8351, 0.5488], ["Ga", 0.4999, 0.3321, 0.5492], ["Ga", 0.6676, 0.6673, 0.5488], ["Ga", 0.8338, 0.0, 0.5492], ["Ga", 0.6665, 0.1669, 0.5494], ["Ga", 0.833, 0.5006, 0.5489], ["Ga", 0.001, 0.8334, 0.5497], ["Ga", 0.0011, 0.3336, 0.5489], ["N", 0.0, 0.5, 0.5352], ["N", 0.1667, 0.8333, 0.5352], ["N", 0.0, 0.0, 0.5352], ["N", 0.1667, 0.3333, 0.5352], ["N", 0.3333, 0.6667, 0.5352], ["N", 0.3333, 0.1667, 0.5352], ["N", 0.5, 0.5, 0.5352], ["N", 0.6667, 0.8333, 0.5352], ["N", 0.5, 0.0, 0.5352], ["N", 0.6667, 0.3333, 0.5352], ["N", 0.8333, 0.6667, 0.5352], ["N", 0.8333, 0.1667, 0.5352], ["Ga", 0.0, 0.5, 0.493], ["Ga", 0.1667, 0.8333, 0.493], ["Ga", 0.0, 0.0, 0.493], ["Ga", 0.1667, 0.3333, 0.493], ["Ga", 0.3333, 0.6667, 0.493], ["Ga", 0.3333, 0.1667, 0.493], ["Ga", 0.5, 0.5, 0.493], ["Ga", 0.6667, 0.8333, 0.493], ["Ga", 0.5, 0.0, 0.493], ["Ga", 0.6667, 0.3333, 0.493], ["Ga", 0.8333, 0.6667, 0.493], ["Ga", 0.8333, 0.1667, 0.493], ["N", 0.1667, 0.6667, 0.4792], ["N", 0.3333, 1.0, 0.4792], ["N", 0.1667, 0.1667, 0.4792], ["N", 0.3333, 0.5, 0.4792], ["N", 0.5, 0.8333, 0.4792], ["N", 0.5, 0.3333, 0.4792], ["N", 0.6667, 0.6667, 0.4792], ["N", 0.8333, 1.0, 0.4792], ["N", 0.6667, 0.1667, 0.4792], ["N", 0.8333, 0.5, 0.4792], ["N", 0.0, 0.8333, 0.4792], ["N", 1.0, 0.3333, 0.4792], ["Ga", 0.1667, 0.6667, 0.437], ["Ga", 0.3333, 1.0, 0.437], ["Ga", 0.1667, 0.1667, 0.437], ["Ga", 0.3333, 0.5, 0.437], ["Ga", 0.5, 0.8333, 0.437], ["Ga", 0.5, 0.3333, 0.437], ["Ga", 0.6667, 0.6667, 0.437], ["Ga", 0.8333, 1.0, 0.437], ["Ga", 0.6667, 0.1667, 0.437], ["Ga", 0.8333, 0.5, 0.437], ["Ga", 0.0, 0.8333, 0.437], ["Ga", 1.0, 0.3333, 0.437], ["N", 0.0, 0.5, 0.4232], ["N", 0.1667, 0.8333, 0.4232], ["N", 0.0, 0.0, 0.4232], ["N", 0.1667, 0.3333, 0.4232], ["N", 0.3333, 0.6667, 0.4232], ["N", 0.3333, 0.1667, 0.4232], ["N", 0.5, 0.5, 0.4232], ["N", 0.6667, 0.8333, 0.4232], ["N", 0.5, 0.0, 0.4232], ["N", 0.6667, 0.3333, 0.4232], ["N", 0.8333, 0.6667, 0.4232], ["N", 0.8333, 0.1667, 0.4232], ["Ga", 0.0, 0.5, 0.381], ["Ga", 0.1667, 0.8333, 0.381], ["Ga", 0.0, 0.0, 0.381], ["Ga", 0.1667, 0.3333, 0.381], ["Ga", 0.3333, 0.6667, 0.381], ["Ga", 0.3333, 0.1667, 0.381], ["Ga", 0.5, 0.5, 0.381], ["Ga", 0.6667, 0.8333, 0.381], ["Ga", 0.5, 0.0, 0.381], ["Ga", 0.6667, 0.3333, 0.381], ["Ga", 0.8333, 0.6667, 0.381], ["Ga", 0.8333, 0.1667, 0.381], ["N", 0.1667, 0.6667, 0.3672], ["N", 0.3333, 1.0, 0.3672], ["N", 0.1667, 0.1667, 0.3672], ["N", 0.3333, 0.5, 0.3672], ["N", 0.5, 0.8333, 0.3672], ["N", 0.5, 0.3333, 0.3672], ["N", 0.6667, 0.6667, 0.3672], ["N", 0.8333, 1.0, 0.3672], ["N", 0.6667, 0.1667, 0.3672], ["N", 0.8333, 0.5, 0.3672], ["N", 0.0, 0.8333, 0.3672], ["N", 1.0, 0.3333, 0.3672], ["H", 0.3333, 1.0, 0.3452], ["H", 0.1667, 0.1667, 0.3452], ["H", 0.3333, 0.5, 0.3452], ["H", 0.5, 0.8333, 0.3452], ["H", 0.6667, 0.6667, 0.3452], ["H", 0.6667, 0.1667, 0.3452], ["H", 0.8333, 0.5, 0.3452], ["H", 0.0, 0.8333, 0.3452], ["H", 1.0, 0.3333, 0.3452], ["Ga", 0.9968, 0.4991, 0.001], ["Ga", 0.1645, 0.834, 0.0008], ["Ga", 0.996, 0.9945, 0.9987], ["Ga", 0.1614, 0.3364, 0.9984], ["Ga", 0.3277, 0.6608, 0.0013], ["Ga", 0.3291, 0.167, 0.9993], ["Ga", 0.4949, 0.4962, 0.9987], ["Ga", 0.6598, 0.8254, 0.9987], ["Ga", 0.4966, 0.9972, 0.0005], ["Ga", 0.6653, 0.3335, 0.0012], ["Ga", 0.8291, 0.6644, 0.0019], ["Ga", 0.8286, 0.1624, 0.0007], ["N", 0.1638, 0.6667, 0.0139], ["N", 0.3327, 0.0021, 0.0136], ["N", 0.1604, 0.1663, 0.0124], ["N", 0.3295, 0.4968, 0.0143], ["N", 0.497, 0.8295, 0.0136], ["N", 0.4967, 0.3306, 0.0134], ["N", 0.6594, 0.6624, 0.0139], ["N", 0.8276, 0.9934, 0.0124], ["N", 0.662, 0.1629, 0.0141], ["N", 0.8322, 0.5004, 0.0149], ["N", 0.998, 0.8317, 0.0146], ["N", 0.995, 0.3306, 0.0142], ["Ga", 0.1662, 0.6668, 0.0561], ["Ga", 0.3336, 0.001, 0.0558], ["Ga", 0.1655, 0.167, 0.055], ["Ga", 0.3329, 0.4991, 0.0558], ["Ga", 0.5002, 0.8328, 0.0558], ["Ga", 0.4993, 0.3331, 0.0556], ["Ga", 0.6649, 0.666, 0.0558], ["Ga", 0.8326, 0.9986, 0.0553], ["Ga", 0.6661, 0.1662, 0.056], ["Ga", 0.8336, 0.5003, 0.0564], ["Ga", 0.9999, 0.8335, 0.0562], ["Ga", 0.0001, 0.333, 0.0559], ["N", 0.0, 0.5, 0.0698], ["N", 0.1667, 0.8333, 0.0698], ["N", 0.0, 0.0, 0.0698], ["N", 0.1667, 0.3333, 0.0698], ["N", 0.3333, 0.6667, 0.0698], ["N", 0.3333, 0.1667, 0.0698], ["N", 0.5, 0.5, 0.0698], ["N", 0.6667, 0.8333, 0.0698], ["N", 0.5, 0.0, 0.0698], ["N", 0.6667, 0.3333, 0.0698], ["N", 0.8333, 0.6667, 0.0698], ["N", 0.8333, 0.1667, 0.0698], ["Ga", 0.0, 0.5, 0.112], ["Ga", 0.1667, 0.8333, 0.112], ["Ga", 0.0, 0.0, 0.112], ["Ga", 0.1667, 0.3333, 0.112], ["Ga", 0.3333, 0.6667, 0.112], ["Ga", 0.3333, 0.1667, 0.112], ["Ga", 0.5, 0.5, 0.112], ["Ga", 0.6667, 0.8333, 0.112], ["Ga", 0.5, 0.0, 0.112], ["Ga", 0.6667, 0.3333, 0.112], ["Ga", 0.8333, 0.6667, 0.112], ["Ga", 0.8333, 0.1667, 0.112], ["N", 0.1667, 0.6667, 0.1258], ["N", 0.3333, 1.0, 0.1258], ["N", 0.1667, 0.1667, 0.1258], ["N", 0.3333, 0.5, 0.1258], ["N", 0.5, 0.8333, 0.1258], ["N", 0.5, 0.3333, 0.1258], ["N", 0.6667, 0.6667, 0.1258], ["N", 0.8333, 1.0, 0.1258], ["N", 0.6667, 0.1667, 0.1258], ["N", 0.8333, 0.5, 0.1258], ["N", 0.0, 0.8333, 0.1258], ["N", 1.0, 0.3333, 0.1258], ["Ga", 0.1667, 0.6667, 0.168], ["Ga", 0.3333, 1.0, 0.168], ["Ga", 0.1667, 0.1667, 0.168], ["Ga", 0.3333, 0.5, 0.168], ["Ga", 0.5, 0.8333, 0.168], ["Ga", 0.5, 0.3333, 0.168], ["Ga", 0.6667, 0.6667, 0.168], ["Ga", 0.8333, 1.0, 0.168], ["Ga", 0.6667, 0.1667, 0.168], ["Ga", 0.8333, 0.5, 0.168], ["Ga", 0.0, 0.8333, 0.168], ["Ga", 1.0, 0.3333, 0.168], ["N", 0.0, 0.5, 0.1818], ["N", 0.1667, 0.8333, 0.1818], ["N", 0.0, 0.0, 0.1818], ["N", 0.1667, 0.3333, 0.1818], ["N", 0.3333, 0.6667, 0.1818], ["N", 0.3333, 0.1667, 0.1818], ["N", 0.5, 0.5, 0.1818], ["N", 0.6667, 0.8333, 0.1818], ["N", 0.5, 0.0, 0.1818], ["N", 0.6667, 0.3333, 0.1818], ["N", 0.8333, 0.6667, 0.1818], ["N", 0.8333, 0.1667, 0.1818], ["Ga", 0.0, 0.5, 0.224], ["Ga", 0.1667, 0.8333, 0.224], ["Ga", 0.0, 0.0, 0.224], ["Ga", 0.1667, 0.3333, 0.224], ["Ga", 0.3333, 0.6667, 0.224], ["Ga", 0.3333, 0.1667, 0.224], ["Ga", 0.5, 0.5, 0.224], ["Ga", 0.6667, 0.8333, 0.224], ["Ga", 0.5, 0.0, 0.224], ["Ga", 0.6667, 0.3333, 0.224], ["Ga", 0.8333, 0.6667, 0.224], ["Ga", 0.8333, 0.1667, 0.224], ["N", 0.1667, 0.6667, 0.2378], ["N", 0.3333, 1.0, 0.2378], ["N", 0.1667, 0.1667, 0.2378], ["N", 0.3333, 0.5, 0.2378], ["N", 0.5, 0.8333, 0.2378], ["N", 0.5, 0.3333, 0.2378], ["N", 0.6667, 0.6667, 0.2378], ["N", 0.8333, 1.0, 0.2378], ["N", 0.6667, 0.1667, 0.2378], ["N", 0.8333, 0.5, 0.2378], ["N", 0.0, 0.8333, 0.2378], ["N", 1.0, 0.3333, 0.2378], ["H", 0.3333, 1.0, 0.2598], ["H", 0.1667, 0.1667, 0.2598], ["H", 0.3333, 0.5, 0.2598], ["H", 0.5, 0.8333, 0.2598], ["H", 0.6667, 0.6667, 0.2598], ["H", 0.6667, 0.1667, 0.2598], ["H", 0.8333, 0.5, 0.2598], ["H", 0.0, 0.8333, 0.2598], ["H", 1.0, 0.3333, 0.2598], ["O", 0.7877, 0.6866, 0.9037], ["Ta", 0.9761, 0.1892, 0.7895], ["Ta", 0.5792, 0.723, 0.7933], ["O", 0.0148, 0.8632, 0.9149], ["O", 0.3039, 0.7355, 0.8472], ["O", 0.6955, 0.3723, 0.6467], ["Ta", 0.972, 0.0776, 0.8933], ["O", 0.0599, 0.4694, 0.8582], ["O", 0.8476, 0.1889, 0.6432], ["O", 0.7335, 0.2672, 0.9073], ["O", 0.4734, 0.1538, 0.6964], ["O", 0.0816, 0.1805, 0.6934], ["O", 0.2864, 0.724, 0.9136], ["Ta", 0.3622, 0.0247, 0.6693], ["O", 0.1143, 0.3114, 0.8146], ["O", 0.8315, 0.5002, 0.8046], ["O", 0.2019, 0.3639, 0.6455], ["O", 0.7712, 0.7983, 0.7728], ["Ta", 0.3379, 0.8591, 0.8802], ["O", 0.6402, 0.6205, 0.8163], ["O", 0.2621, 0.1343, 0.8438], ["Zr", 0.8594, 0.3363, 0.6658], ["O", 0.1719, 0.8623, 0.808], ["Ta", 0.1885, 0.9965, 0.9354], ["O", 0.4672, 0.4704, 0.9601], ["O", 0.3548, 0.6956, 0.6424], ["O", 0.9572, 0.109, 0.7508], ["O", 0.182, 0.8683, 0.9618], ["O", 0.0157, 0.6327, 0.7508], ["Zr", 0.0904, 0.9529, 0.8311], ["O", 0.5888, 0.611, 0.6928], ["O", 0.3868, 0.6452, 0.8023], ["Ta", 0.1553, 0.5321, 0.93], ["O", 0.4854, 0.9995, 0.8587], ["O", 0.3407, 0.4388, 0.8507], ["O", 0.3194, 0.6614, 0.9611], ["O", 0.66, 0.4424, 0.7038], ["O", 0.7533, 0.2544, 0.7006], ["O", 0.7994, 0.1195, 0.8029], ["Ta", 0.9615, 0.7009, 0.8858], ["O", 0.9833, 0.9769, 0.6454], ["O", 0.0455, 0.6723, 0.6953], ["Ta", 0.9318, 0.9307, 0.7554], ["O", 0.044, 0.4114, 0.6891], ["O", 0.3035, 0.5858, 0.6899], ["O", 0.5041, 0.3204, 0.7458], ["O", 0.5752, 0.3861, 0.8437], ["O", 0.2736, 0.4829, 0.9113], ["O", 0.5229, 0.5815, 0.758], ["Ta", 0.8286, 0.8069, 0.9358], ["O", 0.1205, 0.5806, 0.8006], ["Zr", 0.2117, 0.5058, 0.8333], ["Zr", 0.1473, 0.8049, 0.7264], ["Zr", 0.5123, 0.7286, 0.6718], ["O", 0.6543, 0.8149, 0.6431], ["O", 0.5621, 0.0818, 0.7435], ["O", 0.3072, 0.9862, 0.9084], ["O", 0.4784, 0.992, 0.8015], ["O", 0.4117, 0.3194, 0.8979], ["O", 0.4916, 0.9646, 0.9606], ["O", 0.0275, 0.6137, 0.9091], ["O", 0.7728, 0.3685, 0.7544], ["O", 0.3325, 0.3824, 0.7118], ["Ta", 0.6639, 0.5187, 0.6648], ["O", 0.518, 0.889, 0.9027], ["O", 0.1446, 0.8291, 0.8686], ["O", 0.8933, 0.8924, 0.7128], ["Zr", 0.1722, 0.657, 0.6683], ["Ta", 0.0238, 0.9986, 0.6841], ["O", 0.0103, 0.5187, 0.6421], ["Ta", 0.1942, 0.3817, 0.6847], ["Ta", 0.6194, 0.0393, 0.8273], ["O", 0.9046, 0.7346, 0.8429], ["O", 0.169, 0.3714, 0.9592], ["Ta", 0.4812, 0.8958, 0.7341], ["O", 0.3002, 0.1654, 0.9591], ["O", 0.9823, 0.9725, 0.8646], ["Ta", 0.4774, 0.8193, 0.9395], ["O", 0.829, 0.5115, 0.8682], ["O", 0.8167, 0.9581, 0.9148], ["O", 0.5718, 0.8707, 0.7025], ["O", 0.6376, 0.8038, 0.9561], ["O", 0.6294, 0.8699, 0.8219], ["O", 0.3193, 0.1357, 0.6452], ["O", 0.8157, 0.6584, 0.6462], ["Zr", 0.8659, 0.3347, 0.8728], ["O", 0.9212, 0.1823, 0.8718], ["O", 0.2995, 0.8056, 0.7544], ["Zr", 0.2943, 0.7897, 0.801], ["Ta", 0.951, 0.4874, 0.7753], ["O", 0.7243, 0.2256, 0.8423], ["Ta", 0.7527, 0.5521, 0.8331], ["Zr", 0.3183, 0.3507, 0.9342], ["O", 0.7021, 0.3485, 0.9628], ["Ta", 0.5112, 0.4738, 0.7273], ["O", 0.1717, 0.9706, 0.6933], ["O", 0.8203, 0.1673, 0.961], ["O", 0.3269, 0.858, 0.6996], ["O", 0.9976, 0.3486, 0.7679], ["O", 0.8109, 0.6785, 0.9634], ["O", 0.4939, 0.0156, 0.6453], ["Ta", 0.3949, 0.3113, 0.8587], ["O", 0.1422, 0.1489, 0.9152], ["O", 0.988, 0.9624, 0.9593], ["O", 0.09, 0.9141, 0.7518], ["O", 0.5565, 0.8386, 0.7623], ["Ta", 0.8282, 0.3176, 0.942], ["O", 0.9939, 0.3688, 0.9148], ["O", 0.01, 0.0222, 0.7974], ["Ta", 0.6321, 0.2653, 0.7276], ["O", 0.2035, 0.8338, 0.6458], ["O", 0.9993, 0.4895, 0.961], ["O", 0.5123, 0.4892, 0.6428]]}, "definitions": "The barrier for holes is the channel's valence edge less the insulator's, and that for electrons is the insulator's conduction edge less the channel's. By our own rule, the glass's valence edge passes over one filled level for every 20 anions, which in oxides usually puts it 0.2 to 0.7 eV under the highest, and with nitrogen can put it further. Its conduction edge passes over up to as many empty levels that are spread over fewer than ten atoms.", "run_times": ["r²SCAN and HSE06 on the channel's crystal (4 atoms): 11 s on 16 vCPUs (Intel Xeon).", "melt, quench and vibrations of the glass with PET-MAD, 6 runs (97 atoms): 1,960 to 2,048 s each on 4 vCPUs (AMD EPYC).", "r²SCAN relaxation of the glass in the DFT code, 6 runs (97 atoms): 258 to 1,275 s each on 16 vCPUs (AMD EPYC, Intel Xeon).", "levels of the glass in the DFT code, once with HSE06 and twice with dielectric-dependent PBE0, 6 runs (97 atoms): 197 to 772 s each on 16 vCPUs (AMD EPYC, Intel Xeon).", "melt and quench of the insulator on the channel with PET-MAD, 10 runs (281 atoms): 1,054 to 2,757 s each on 16 vCPUs (AMD EPYC, Intel Xeon).", "r²SCAN relaxation of the stack in the DFT code, 10 runs (371 atoms): 693 to 1,557 s each on 16 vCPUs (Intel Xeon)."]}